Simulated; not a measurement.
{"material": "amorphous Si₆₇La₁₉Al₁₄ oxide", "nominal_atomic_percent": {"Al": 4.94, "La": 6.7, "O": 64.73, "Si": 23.63}, "how_its_cells_were_made": "The learned potential PET-MAD-S 1.6 cooled 6 melts of about 102 atoms (starting temperature 3900 to 4100 K) at 86 to 91 K/ps, with its pressure corrected to DFT's, to 45% of their starting temperature, and then to 300 K in a few ps. VASP, in r²SCAN+rVV10 without spin, then relaxed each glass's atoms and volume at 0 K. Springs kept the hot anions from pairing. So fast a quench leaves more disorder than a real glass has, and the composition may really crystallise or unmix.", "cell": "Number 5 of 6. One cell's values scatter about the glass's.", "atoms_in_the_cell": {"Al": 5, "La": 7, "O": 66, "Si": 24}, "structure": {"method": "A learned potential's quench, last relaxed in r²SCAN+rVV10 by our DFT code.", "cubic_cell_side_angstrom": 11.195, "positions_angstrom": {"Al": [[2.25, 3.89, 1.54], [1.71, 10.42, 2.97], [4.38, 5.95, 8.4], [9.23, 11.0, 7.22], [6.04, 4.33, 6.21]], "La": [[9.79, 3.95, 0.74], [5.99, 4.72, 2.92], [1.35, 8.01, 7.92], [4.25, 9.35, 5.26], [7.5, 11.04, 10.46], [3.9, 2.59, 8.66], [8.73, 5.23, 8.62]], "O": [[7.62, 3.71, 7.06], [1.31, 6.32, 9.3], [1.15, 6.6, 2.54], [3.22, 0.77, 9.88], [9.51, 10.26, 1.63], [6.97, 5.43, 5.13], [8.43, 8.06, 9.26], [9.33, 6.17, 10.77], [5.76, 3.08, 0.78], [8.04, 1.02, 6.9], [5.33, 0.08, 4.89], [3.36, 6.37, 6.96], [6.34, 2.53, 5.36], [4.57, 4.67, 5.17], [0.81, 2.38, 4.73], [5.11, 10.1, 9.91], [9.88, 10.14, 4.21], [8.04, 1.74, 0.23], [6.19, 1.83, 9.67], [10.9, 6.23, 4.63], [3.49, 7.49, 1.84], [10.09, 7.96, 2.76], [3.3, 4.98, 2.47], [10.25, 3.62, 9.44], [7.68, 9.04, 2.99], [7.51, 1.05, 3.57], [1.35, 0.86, 2.68], [3.1, 6.76, 4.39], [10.75, 11.11, 6.41], [6.41, 9.35, 8.05], [11.08, 8.48, 5.9], [1.67, 3.6, 9.15], [3.25, 9.76, 0.37], [4.96, 0.53, 0.74], [10.35, 8.64, 11.01], [11.12, 11.16, 11.02], [5.54, 9.07, 1.54], [0.19, 3.31, 7.04], [8.95, 2.68, 5.0], [3.4, 9.84, 2.97], [1.93, 4.64, 5.51], [7.32, 7.02, 7.19], [8.68, 9.38, 6.97], [5.34, 4.63, 7.78], [7.61, 4.14, 10.45], [0.42, 1.38, 8.86], [5.1, 2.03, 3.03], [9.94, 5.43, 2.29], [3.74, 9.3, 7.63], [4.88, 7.46, 9.12], [0.69, 9.89, 8.82], [1.39, 10.09, 4.67], [5.98, 7.93, 5.1], [7.79, 8.35, 0.46], [7.96, 3.46, 2.61], [8.7, 7.42, 5.1], [10.06, 1.84, 2.84], [0.87, 9.52, 1.75], [3.6, 5.01, 9.68], [9.47, 11.08, 8.99], [2.71, 2.45, 6.73], [6.59, 6.69, 2.19], [1.53, 4.78, 0.24], [10.23, 6.51, 7.24], [3.26, 2.55, 1.15], [0.77, 3.38, 2.27]], "Si": [[2.71, 6.46, 2.81], [10.86, 9.88, 0.77], [7.88, 2.41, 6.17], [6.89, 8.2, 1.84], [6.02, 1.3, 4.2], [3.26, 5.55, 5.54], [8.63, 2.27, 3.45], [11.09, 10.02, 5.29], [10.16, 7.11, 5.76], [10.79, 6.52, 3.04], [0.26, 2.95, 8.62], [4.71, 1.99, 1.42], [4.93, 9.0, 8.67], [0.48, 2.09, 3.18], [7.75, 8.47, 7.85], [9.04, 7.73, 10.77], [1.45, 3.14, 6.0], [1.99, 5.04, 9.94], [3.92, 9.03, 1.66], [6.91, 2.76, 10.79], [4.01, 10.96, 10.79], [11.1, 11.15, 9.39], [9.27, 9.33, 2.96], [7.2, 6.99, 5.51]]}}, "density": {"method": "The volume that VASP's r²SCAN+rVV10 gave after the learned potential's quench.", "known_error": "It was 4% from the measured density (root mean square) in 45 oxide glasses and dense films.", "g_per_cm3": 3.36}, "thermal_conductivity": {"method": "Calculated by the harmonic theory of Allen and Feldman, in r²SCAN+rVV10 without spin, by our plane-wave PAW DFT code. That relaxed the cell's atoms again at its volume, to 0.003 eV/Å, and found its force constants by perturbation theory, at 500 eV and Γ. They were interpolated to 4×4×4 wavevectors, with the long-ranged forces of the Born charges. A mode's diffusivity sums its couplings to the others by the heat flux, and we gave that sum's delta function a Gaussian's standard deviation of 1.4 meV, which is four spacings of the lower half of the modes. The modes have Bose–Einstein statistics, and the structure is frozen at every temperature. Anharmonicity, the long free paths of sound waves, any electrons' heat and a film's interfaces are left out.", "known_error": "It usually reads low, and it failed its check on films. For about 55 bulk oxide glasses at room temperature, it gave a median 0.8 of the measured value, and 0.65 to 1.1 for eight in ten. About a quarter of those were measured as diffusivities, which we multiplied by our own heat capacities. For 19 oxide and nitride films the median was 0.8 too, but that range was 0.5 to 1.6, and it predicted the changes between one laboratory's films no better than assuming none. In–Zn and In–Ga–Zn oxides read 0.45 to 0.75, and no oxide of Hf or Zr could be checked. Other temperatures are nearly unchecked, and the cold values can be much lower still, as Si₃N₄'s was at 100 K.", "cautions": ["Some of these results are doubtful; see the notes after them."], "at_300_k_w_per_m_k": 0.785, "along_x_y_and_z_at_300_k_w_per_m_k": [0.746, 0.763, 0.846], "by_temperature_w_per_m_k": {"100 K": 0.41, "150 K": 0.555, "200 K": 0.657, "250 K": 0.73, "300 K": 0.785, "400 K": 0.861, "500 K": 0.908, "600 K": 0.939}, "notes_on_the_results": {"cautions": ["In this cell, some interpolated modes away from Γ are imaginary, and are left out."]}}, "dielectric_response": {"method": "Perturbation theory in r²SCAN+rVV10 by our DFT code, on a shifted 2×2×2 mesh, with the ions' part from the harmonic modes at Γ. One soft mode can dominate that part in a cell.", "known_error": "These weren't themselves checked against measurements. In 356 oxide cells both constants were a median 2% above those of a method in VASP, whose static constant erred by about 25% against measured oxides. That one was 1.6 to 1.8 times too high for five of nine films with much La or Zr, and only 0.4 to 0.6 of the four highest measured constants, those of Nb₂O₅, SrTa₂O₆, LaLuO₃ and a bismuth borate.", "electronic_dielectric_constant": 2.68, "static_dielectric_constant": 8.1, "mean_born_charges_e": {"Al": 2.69, "La": 3.92, "O": -1.8, "Si": 3.25}}, "run_times": ["r²SCAN+rVV10 relaxation, perturbation theory with a field and Allen–Feldman sums in our DFT code (102 atoms): 447 s on 16 vCPUs (AMD EPYC)."]}